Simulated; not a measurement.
{"series": "A free film of a compound in the phase monoclinic (P2₁/c) with (-111) faces, 8 layers of cations thick, at its crystal's own lattice, bare", "what_changes": "the compound", "about": "These values are gathered from the members' own records, and the series may have further members that aren't given here. A pair of members is compared in the methods that have both. The methods disagree on it if two put it in opposite orders, each by more than any stated margin, and it's otherwise too close to tell if one is within that margin. Signs are counted likewise. A percentage is null where the mean size is within the margin. Agreement between methods doesn't show that they're right.", "quantities": [{"quantity": "the mean surface energy of its two faces, in J/m²", "methods_and_checks": ["Single points, in VASP unless another code is named, on r²SCAN+rVV10 structures that the learned potential PET-MAD searched, at 0 K with static nuclei. One-shot HSE06 is HSE06's energy and levels on r²SCAN+rVV10's orbitals, without self-consistency. r²SCAN+rVV10's bare surface energies, as means over Wulff shapes, against 17 measured on oxides, nearly all by calorimetry on powders: 28% off on average (our mark is 25%), and 7 are too large in size; the changes between them are 79% off (mark 50%), and 37 of 49 go the right way. This missed our marks. The measurements disagree too: monoclinic ZrO2 has 3.45 J/m² by its heat of solution (Radha et al., 2009), and 1.93 by that of adsorbing water (Drazin and Castro, 2015). r²SCAN+rVV10's shifts of the outer atoms, against 18 from diffraction on TiO2, Al2O3, MgO and ZnO: 64% off on average (our mark is 40%), and 12 are too large in size; 16 of 18 have the right sign. This missed our marks. A search with twice the effort, from another seed, found a lower form, by over 0.02 J/m², in 0 of 40 bare films that keep their phase. The largest gain was 0.00 J/m², or 0% of their mean surface energy. The records give the forms so found, but a film with no such start may have missed as much."], "members": [{"member": "HfO2", "r²SCAN+rVV10": 1.504, "r²SCAN": 1.261, "PBEsol": 1.177, "LDA": 1.394, "one-shot HSE06": 1.129}, {"member": "ZrO2", "r²SCAN+rVV10": 1.362, "r²SCAN": 1.137, "PBEsol": 1.08, "LDA": 1.293, "one-shot HSE06": 1.041}, {"member": "Hf0.5Zr0.5O2", "r²SCAN+rVV10": 1.428, "r²SCAN": 1.195, "PBEsol": 1.125, "LDA": 1.34, "one-shot HSE06": 1.08}], "agreement": {"margin": 0.02, "all methods": {"on_each_member's_sign": {"agree": 3, "disagree": 0}, "on_each_pair's_order": {"agree": 3, "disagree": 0}}, "r²SCAN against r²SCAN+rVV10": {"on_each_member's_sign": {"agree": 3, "disagree": 0}, "on_each_pair's_order": {"agree": 3, "disagree": 0}, "mean_difference": -0.234, "mean_absolute_difference_as_percent_of_the_mean_size": 16.3, "mean_absolute_difference_in_changes_between_members_as_percent_of_their_mean_size": 12.7}, "PBEsol against r²SCAN+rVV10": {"on_each_member's_sign": {"agree": 3, "disagree": 0}, "on_each_pair's_order": {"agree": 3, "disagree": 0}, "mean_difference": -0.304, "mean_absolute_difference_as_percent_of_the_mean_size": 21.2, "mean_absolute_difference_in_changes_between_members_as_percent_of_their_mean_size": 31.7}, "LDA against r²SCAN+rVV10": {"on_each_member's_sign": {"agree": 3, "disagree": 0}, "on_each_pair's_order": {"agree": 3, "disagree": 0}, "mean_difference": -0.089, "mean_absolute_difference_as_percent_of_the_mean_size": 6.2, "mean_absolute_difference_in_changes_between_members_as_percent_of_their_mean_size": 28.9}, "one-shot HSE06 against r²SCAN+rVV10": {"on_each_member's_sign": {"agree": 3, "disagree": 0}, "on_each_pair's_order": {"agree": 3, "disagree": 0}, "mean_difference": -0.348, "mean_absolute_difference_as_percent_of_the_mean_size": 24.3, "mean_absolute_difference_in_changes_between_members_as_percent_of_their_mean_size": 38.0}}}, {"quantity": "the film's energy over the compound's usual crystal, in meV per cation", "methods_and_checks": ["Single points, in VASP unless another code is named, on r²SCAN+rVV10 structures that the learned potential PET-MAD searched, at 0 K with static nuclei. One-shot HSE06 is HSE06's energy and levels on r²SCAN+rVV10's orbitals, without self-consistency. r²SCAN+rVV10's bare surface energies, as means over Wulff shapes, against 17 measured on oxides, nearly all by calorimetry on powders: 28% off on average (our mark is 25%), and 7 are too large in size; the changes between them are 79% off (mark 50%), and 37 of 49 go the right way. This missed our marks. The measurements disagree too: monoclinic ZrO2 has 3.45 J/m² by its heat of solution (Radha et al., 2009), and 1.93 by that of adsorbing water (Drazin and Castro, 2015). r²SCAN+rVV10's shifts of the outer atoms, against 18 from diffraction on TiO2, Al2O3, MgO and ZnO: 64% off on average (our mark is 40%), and 12 are too large in size; 16 of 18 have the right sign. This missed our marks. A search with twice the effort, from another seed, found a lower form, by over 0.02 J/m², in 0 of 40 bare films that keep their phase. The largest gain was 0.00 J/m², or 0% of their mean surface energy. The records give the forms so found, but a film with no such start may have missed as much."], "members": [{"member": "HfO2", "r²SCAN+rVV10": 255.6, "r²SCAN": 214.2, "PBEsol": 199.9, "LDA": 236.9, "one-shot HSE06": 191.8}, {"member": "ZrO2", "r²SCAN+rVV10": 235.8, "r²SCAN": 196.9, "PBEsol": 187.0, "LDA": 223.8, "one-shot HSE06": 180.3}, {"member": "Hf0.5Zr0.5O2", "r²SCAN+rVV10": 245.0, "r²SCAN": 204.9, "PBEsol": 193.0, "LDA": 229.8, "one-shot HSE06": 185.3}], "agreement": {"margin": 3.0, "all methods": {"on_each_member's_sign": {"agree": 3, "disagree": 0}, "on_each_pair's_order": {"agree": 3, "disagree": 0}}, "r²SCAN against r²SCAN+rVV10": {"on_each_member's_sign": {"agree": 3, "disagree": 0}, "on_each_pair's_order": {"agree": 3, "disagree": 0}, "mean_difference": -40.1, "mean_absolute_difference_as_percent_of_the_mean_size": 16.3, "mean_absolute_difference_in_changes_between_members_as_percent_of_their_mean_size": 12.6}, "PBEsol against r²SCAN+rVV10": {"on_each_member's_sign": {"agree": 3, "disagree": 0}, "on_each_pair's_order": {"agree": 3, "disagree": 0}, "mean_difference": -52.2, "mean_absolute_difference_as_percent_of_the_mean_size": 21.3, "mean_absolute_difference_in_changes_between_members_as_percent_of_their_mean_size": 34.8}, "LDA against r²SCAN+rVV10": {"on_each_member's_sign": {"agree": 3, "disagree": 0}, "on_each_pair's_order": {"agree": 3, "disagree": 0}, "mean_difference": -15.3, "mean_absolute_difference_as_percent_of_the_mean_size": 6.2, "mean_absolute_difference_in_changes_between_members_as_percent_of_their_mean_size": 33.8}, "one-shot HSE06 against r²SCAN+rVV10": {"on_each_member's_sign": {"agree": 3, "disagree": 0}, "on_each_pair's_order": {"agree": 3, "disagree": 0}, "mean_difference": -59.7, "mean_absolute_difference_as_percent_of_the_mean_size": 24.3, "mean_absolute_difference_in_changes_between_members_as_percent_of_their_mean_size": 41.9}}}, {"quantity": "the film's gap, in eV", "methods_and_checks": ["Single points, in VASP unless another code is named, on r²SCAN+rVV10 structures that the learned potential PET-MAD searched, at 0 K with static nuclei. One-shot HSE06 is HSE06's energy and levels on r²SCAN+rVV10's orbitals, without self-consistency. The crystals' ionisation energies in HSE06, one-shot or self-consistent, against 9 from photoemission on oxides and GaN: 7% off on average (our mark is 10%), and 3 are too large in size; the changes between them are 71% off (mark 50%), and 24 of 27 go the right way. This missed our marks. A search with twice the effort, from another seed, found a lower form, by over 0.02 J/m², in 0 of 40 bare films that keep their phase. The largest gain was 0.00 J/m², or 0% of their mean surface energy. The records give the forms so found, but a film with no such start may have missed as much. One-shot gaps are wider than self-consistent ones by 10% in TiO2, 32% in CeO2, and within 5% of them in our other compounds that had both."], "members": [{"member": "HfO2", "r²SCAN+rVV10": 4.15, "one-shot HSE06": 5.36}, {"member": "ZrO2", "r²SCAN+rVV10": 3.86, "one-shot HSE06": 5.05}, {"member": "Hf0.5Zr0.5O2", "r²SCAN+rVV10": 3.9, "one-shot HSE06": 5.1}], "agreement": {"margin": 0.05, "one-shot HSE06 against r²SCAN+rVV10": {"on_each_member's_sign": {"agree": 3, "disagree": 0}, "on_each_pair's_order": {"agree": 2, "disagree": 0, "too_close_to_tell": 1}, "mean_difference": 1.2, "mean_absolute_difference_as_percent_of_the_mean_size": 30.2, "mean_absolute_difference_in_changes_between_members_as_percent_of_their_mean_size": 6.9}}}, {"quantity": "the crystal's ionisation energy through the film's faces, as their mean, in eV", "methods_and_checks": ["Single points, in VASP unless another code is named, on r²SCAN+rVV10 structures that the learned potential PET-MAD searched, at 0 K with static nuclei. One-shot HSE06 is HSE06's energy and levels on r²SCAN+rVV10's orbitals, without self-consistency. The crystals' ionisation energies in HSE06, one-shot or self-consistent, against 9 from photoemission on oxides and GaN: 7% off on average (our mark is 10%), and 3 are too large in size; the changes between them are 71% off (mark 50%), and 24 of 27 go the right way. This missed our marks. A search with twice the effort, from another seed, found a lower form, by over 0.02 J/m², in 0 of 40 bare films that keep their phase. The largest gain was 0.00 J/m², or 0% of their mean surface energy. The records give the forms so found, but a film with no such start may have missed as much. One-shot gaps are wider than self-consistent ones by 10% in TiO2, 32% in CeO2, and within 5% of them in our other compounds that had both."], "members": [{"member": "HfO2", "r²SCAN+rVV10": 7.29, "one-shot HSE06": 8.03}, {"member": "ZrO2", "r²SCAN+rVV10": 7.17, "one-shot HSE06": 7.9}, {"member": "Hf0.5Zr0.5O2", "r²SCAN+rVV10": 7.22, "one-shot HSE06": 7.95}], "agreement": {"margin": 0.05, "one-shot HSE06 against r²SCAN+rVV10": {"on_each_member's_sign": {"agree": 3, "disagree": 0}, "on_each_pair's_order": {"agree": 2, "disagree": 0, "too_close_to_tell": 1}, "mean_difference": 0.733, "mean_absolute_difference_as_percent_of_the_mean_size": 10.1, "mean_absolute_difference_in_changes_between_members_as_percent_of_their_mean_size": 8.3}}}, {"quantity": "the mean surface stress, in N/m", "methods_and_checks": ["Single points, in VASP unless another code is named, on r²SCAN+rVV10 structures that the learned potential PET-MAD searched, at 0 K with static nuclei. One-shot HSE06 is HSE06's energy and levels on r²SCAN+rVV10's orbitals, without self-consistency. It hasn't been checked against measurements. A search with twice the effort, from another seed, found a lower form, by over 0.02 J/m², in 0 of 40 bare films that keep their phase. The largest gain was 0.00 J/m², or 0% of their mean surface energy. The records give the forms so found, but a film with no such start may have missed as much."], "members": [{"member": "HfO2", "r²SCAN+rVV10": 3.16}, {"member": "ZrO2", "r²SCAN+rVV10": 2.93}, {"member": "Hf0.5Zr0.5O2", "r²SCAN+rVV10": 3.02}]}]}